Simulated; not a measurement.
{"series": "Thermal ALD on Cu(111) with O2 and then H2", "what_changes": "the metal's precursor", "about": "These values are gathered from the members' own records, and the series may have further members that aren't given here. A pair of members is compared in the methods that have both. The methods disagree on it if two put it in opposite orders, each by more than any stated margin, and it's otherwise too close to tell if one is within that margin. Signs are counted likewise. A percentage is null where the mean size is within the margin. Agreement between methods doesn't show that they're right.", "quantities": [{"quantity": "the lowest temperature at which the film grows, limited or not, in K", "methods_and_checks": ["Our own mean-field simulations of thermal ALD on one face of the film, every 25 °C from 50 to 650 °C, with rate constants from plane-wave DFT: rev-vdW-DF2's structures and vibrations, and each functional's single points. Doses are 10 Pa of the precursor for 2 s and 100 Pa of each co-reactant for 10 s. optB88-vdW is close kin to rev-vdW-DF2, and RPBE has no dispersion, which can give a molecule a false barrier to landing. The model has only the film's own surface and buries free carbon only where a quantity says so, so it can miss the decomposition that ends a real window. It assumes that by-products never return, so that an uphill cycle can run, that a dose of Si or B limits itself, and that just one layer of a compound film can react in a cycle, and mixes freely. It also assumes that H and a co-reactant's own species don't crowd the precursor's, though in DFT's layers they do. Many windows rest on that, so a note gives rev-vdW-DF2's value with shared crowding where it differs. Each cycle has its own list of steps, whose choice can change a carbon-bearing precursor's growth hundreds of times, and decide whether there is any. A full layer can jam, since a step's products need their whole size in it, which can give a false lack of growth. Growth counts as the film's where it's near its composition, the precursor doesn't go on depositing with its residues, and no one foreign solid stays favoured, with over one atom a nm² of its foreign elements on the face, through all the doses (in unlimited growth, the precursor's) of the last cycle, or of most of the last ones where they swing. One usually is after some dose, so a real film may be impure. Growth doesn't count as self-limited where a longer dose of the precursor, or of a co-reactant with Al or Zn, was found to raise the deposit steeply, to several layers. All four functionals put every checked deposition from a halide, a carbonyl or RuO4 too far uphill, by about half of its enthalpy's mean size, so a lack of growth, or etching, may be false even where they agree. This model missed our pass mark against published processes (70% of each outcome right, and temperatures within 50 K, better than guessing their median and 75% in order). So did an earlier version, whose cases guided its changes. It ran at its own doses, on flat faces, and is fitted to no case, but wasn't built blind to any. Growth counted, self-limited or not, at any temperature that the paper tried, unless one foreign solid stayed favoured. The figures are rev-vdW-DF2's. Its new cases are too few for a pass. Of 6 processes that grew the metal, it grew it in 3, but all of those are just old cases with one more dose. In 6 that grew an oxide or a nitride, it grew no metal, but nothing else either. For 7 precursors, its temperatures of decomposition were a mean 219 K from the published ones (42% of the absolute temperature; +162 K with its sign), or 120 K (23%; +40 K) if their carbon can become graphite, against 85 K for guessing their median. Many of the published ones are only upper bounds, and one is disputed. On the old cases, which are no test of the changes, it grew the metal in 19 of the 24 that did (RPBE in 4, and rev-vdW-DF2 in 2 if every adsorbate crowds every other), and wrongly in 3 of the 11 that didn't. It was off by 78 K (16%; +58 K) in 18 lowest reported temperatures of growth, against 47 K for guessing, and by 267 K (50%; +255 K) in 8 of decomposition, or 126 K (24%; +37 K) with graphite, against 86 K. Temperatures outside 50 to 650 °C count as those ends, and without graphite 9 of the 15 precursors didn't decompose below 650 °C. Most of the processes that grew the metal burn the ligands of Ru, Rh or Ir, and none confirms the model's growth from a chloride, or of a silicide or an aluminide. The model also missed our pass mark on published processes for Co, Cu, Ni, Pt, W and four nitrides, with no silicide or aluminide among them. They were listed beforehand, but the model was then changed after runs on closely related cycles, and a few weren't calculated. In rev-vdW-DF2 it grew the metal in 13 of 15 that did (7 if every adsorbate crowds every other, and 4 in RPBE), though two of those were only a Cu precursor's own decomposition. The count stayed at 13 until more of nitrogen's steps were added, which made it 14, but that came after these results had been seen, so the gain is no test. It grew the metal in just 2 of 12 more that had been set aside as poorer tests. It grew a conducting nitride in 2 of 10 that did, and only from 450 °C. Of 28 that gave an oxide, another nitride or nothing, it wrongly grew the conductor in 11 (4 with that crowding), and nothing in 14. With O₂ or O₃ as the only co-reactant, all 12 processes of Co, Cu, Ni and W really gave oxides, but it gave the metal in 7. It was off by a mean 122 K (23% of the absolute temperature; +89 K with its sign) in 11 lowest reported temperatures of growth, most of all on the nitrides, against 79 K for guessing their median. In 11 temperatures of decomposition, many only bounds and none on Cu or Ni, it was off by 264 K (51%; +264 K), or 135 K (26%; +84 K) with graphite, against 66 K. Those figures count as 650 °C the 2 that didn't grow below that, and the 7 that didn't decompose (1 with graphite)."], "members": [{"member": "Cu(P(CH3)3)(acac)", "note": "None up to 923 K in RPBE. With shared crowding, none. The cycles already deposit from 323 K in rev-vdW-DF2 (solid C), 348 K in r²SCAN+rVV10 (solid C) and 348 K in optB88-vdW (solid C), and only the favouring of that solid keeps this from counting. How much of it would form wasn't calculated. The precursor's carbon has no sink in the model's main runs, so any that stays shuts the face, and limits the growth by assumption. A lack of deposition by the precursor alone, or a window's upper end, is therefore no sign that it's stable. In the other limit, if its carbon can also become graphite with no barrier, which may be too easy, the precursor alone first goes on depositing at 50 °C in rev-vdW-DF2. Only bare C atoms and chains become graphite, so any other fragments can jam the face, and delay that by over 100 K. Near or below the simulated amounts of O*, DFT's layers rebuild the face or react, so their saturation is unsure, and a real face may go on reacting.", "rev-vdW-DF2": 398.0, "r²SCAN+rVV10": 398.0, "optB88-vdW": 423.0}, {"member": "Cu(P(CH3)3)Cp", "note": "None up to 923 K in RPBE. The cycles already deposit from 423 K in rev-vdW-DF2 (solid C), 323 K in r²SCAN+rVV10 (solid C) and 398 K in optB88-vdW (solid C), and only the favouring of that solid keeps this from counting. How much of it would form wasn't calculated. At 300 °C rev-vdW-DF2 favours solid C after Cu(P(CH3)3)Cp, by 1.37 eV an atom; and CuO after O2, by 0.33 eV an atom. The model keeps such atoms on top, for another dose to remove, so a real film may be less pure, or that solid. As the precursor lands, a ligand already lets go of much of its hold on the metal, so its binding includes that, and its first barriers aren't those of the whole molecule. Whether a search finds such a form is partly chance, and can make similar precursors' binding differ by over 2 eV. The precursor's carbon has no sink in the model's main runs, so any that stays shuts the face, and limits the growth by assumption. A lack of deposition by the precursor alone, or a window's upper end, is therefore no sign that it's stable. In the other limit, if its carbon can also become graphite with no barrier, which may be too easy, the precursor alone first goes on depositing at 400 °C in rev-vdW-DF2. Only bare C atoms and chains become graphite, so any other fragments can jam the face, and delay that by over 100 K. Near or below the simulated amounts of O*, DFT's layers rebuild the face or react, so their saturation is unsure, and a real face may go on reacting.", "rev-vdW-DF2": 448.0, "r²SCAN+rVV10": 423.0, "optB88-vdW": 473.0}, {"member": "Cu(acac)2", "note": "None up to 923 K in RPBE. With shared crowding, 548 K. The cycles already deposit from 348 K in rev-vdW-DF2 (solid C) and 373 K in r²SCAN+rVV10 (solid C), and only the favouring of that solid keeps this from counting. How much of it would form wasn't calculated. At 225 °C rev-vdW-DF2 favours solid C after Cu(acac)2, by 1.21 eV an atom; and CuO after O2, by 0.36 eV an atom. The model keeps such atoms on top, for another dose to remove, so a real film may be less pure, or that solid. At 300 to 325 °C in rev-vdW-DF2; 300 to 350 °C in r²SCAN+rVV10; 325 to 350 °C in optB88-vdW the deposit rises in step with the precursor's dose, though the precursor alone deposits almost nothing. That run has only the shared steps, and may crowd the precursor's own O, N or Si differently, so either result may be false. As the precursor lands, a ligand already lets go of much of its hold on the metal, so its binding includes that, and its first barriers aren't those of the whole molecule. Whether a search finds such a form is partly chance, and can make similar precursors' binding differ by over 2 eV. The precursor's carbon has no sink in the model's main runs, so any that stays shuts the face, and limits the growth by assumption. A lack of deposition by the precursor alone, or a window's upper end, is therefore no sign that it's stable. In the other limit, if its carbon can also become graphite with no barrier, which may be too easy, the precursor alone first goes on depositing at 450 °C in rev-vdW-DF2. Only bare C atoms and chains become graphite, so any other fragments can jam the face, and delay that by over 100 K. Near or below the simulated amounts of O*, DFT's layers rebuild the face or react, so their saturation is unsure, and a real face may go on reacting.", "rev-vdW-DF2": 373.0, "r²SCAN+rVV10": 398.0, "optB88-vdW": 373.0}, {"member": "Cu(dmap)2", "note": "None up to 923 K in RPBE. The cycles already deposit from 398 K in r²SCAN+rVV10 (solid Cu3N) and 398 K in optB88-vdW (solid C), and only the favouring of that solid keeps this from counting. How much of it would form wasn't calculated. The model keeps such atoms on top, for another dose to remove, so a real film may be less pure, or that solid. As the precursor lands, a ligand already lets go of much of its hold on the metal, so its binding includes that, and its first barriers aren't those of the whole molecule. Whether a search finds such a form is partly chance, and can make similar precursors' binding differ by over 2 eV. The precursor's carbon has no sink in the model's main runs, so any that stays shuts the face, and limits the growth by assumption. A lack of deposition by the precursor alone, or a window's upper end, is therefore no sign that it's stable. In the other limit, if its carbon can also become graphite with no barrier, which may be too easy, the precursor alone first goes on depositing at 50 °C in rev-vdW-DF2. Only bare C atoms and chains become graphite, so any other fragments can jam the face, and delay that by over 100 K. Near or below the simulated amounts of O*, DFT's layers rebuild the face or react, so their saturation is unsure, and a real face may go on reacting.", "rev-vdW-DF2": 398.0, "r²SCAN+rVV10": 473.0, "optB88-vdW": 498.0}, {"member": "Cu(hfac)(cod)", "note": "None up to 923 K in RPBE. With shared crowding, 673 K. The cycles already deposit from 448 K in rev-vdW-DF2 (solid C) and 448 K in optB88-vdW (solid C), and only the favouring of that solid keeps this from counting. How much of it would form wasn't calculated. At 375 °C rev-vdW-DF2 favours solid C after Cu(hfac)(cod), by 1.38 eV an atom; and C after O2, by 2.08 eV an atom. The model keeps such atoms on top, for another dose to remove, so a real film may be less pure, or that solid. As the precursor lands, a ligand already lets go of much of its hold on the metal, so its binding includes that, and its first barriers aren't those of the whole molecule. Whether a search finds such a form is partly chance, and can make similar precursors' binding differ by over 2 eV. The precursor's carbon has no sink in the model's main runs, so any that stays shuts the face, and limits the growth by assumption. A lack of deposition by the precursor alone, or a window's upper end, is therefore no sign that it's stable. In the other limit, if its carbon can also become graphite with no barrier, which may be too easy, the precursor alone first goes on depositing at 50 °C in rev-vdW-DF2. Only bare C atoms and chains become graphite, so any other fragments can jam the face, and delay that by over 100 K. Growth counts as self-limited at 225 and 325 to 650 °C in optB88-vdW, though it's unlimited at a lower temperature. Only thresholds tell the two apart, so it may still rise in step with the dose. At 225 °C in optB88-vdW the cycles don't settle, but swing, and their mean is given. Such swings need the model's uniform layer, and may not be real. Near or below the simulated amounts of O*, DFT's layers rebuild the face or react, so their saturation is unsure, and a real face may go on reacting.", "r²SCAN+rVV10": 423.0, "optB88-vdW": 498.0}, {"member": "Cu(hfac)(vtms)", "note": "None up to 923 K in RPBE. With shared crowding, 673 K. The cycles already deposit from 448 K in rev-vdW-DF2 (solid C) and 448 K in optB88-vdW (solid C), and only the favouring of that solid keeps this from counting. How much of it would form wasn't calculated. At 350 °C rev-vdW-DF2 favours solid C after Cu(hfac)(vtms), by 1.47 eV an atom; and C after O2, by 2.13 eV an atom. The model keeps such atoms on top, for another dose to remove, so a real film may be less pure, or that solid. The precursor's carbon has no sink in the model's main runs, so any that stays shuts the face, and limits the growth by assumption. A lack of deposition by the precursor alone, or a window's upper end, is therefore no sign that it's stable. In the other limit, if its carbon can also become graphite with no barrier, which may be too easy, the precursor alone still stops up to 650 °C in rev-vdW-DF2. Other residues, or fragments that don't reach bare C, can still shut the face, so that is no sign of stability either. At 225 °C in optB88-vdW the cycles don't settle, but swing, and their mean is given. Such swings need the model's uniform layer, and may not be real. Near or below the simulated amounts of O*, DFT's layers rebuild the face or react, so their saturation is unsure, and a real face may go on reacting.", "r²SCAN+rVV10": 423.0}, {"member": "Cu(hfac)2", "note": "None up to 923 K in RPBE. With shared crowding, 673 K. The cycles already deposit from 448 K in rev-vdW-DF2 (solid C) and 473 K in optB88-vdW (solid C), and only the favouring of that solid keeps this from counting. How much of it would form wasn't calculated. At 400 °C rev-vdW-DF2 favours solid C after Cu(hfac)2, by 1.38 eV an atom; and C after O2, by 2.07 eV an atom. The model keeps such atoms on top, for another dose to remove, so a real film may be less pure, or that solid. As the precursor lands, a ligand already lets go of much of its hold on the metal, so its binding includes that, and its first barriers aren't those of the whole molecule. Whether a search finds such a form is partly chance, and can make similar precursors' binding differ by over 2 eV. The precursor's carbon has no sink in the model's main runs, so any that stays shuts the face, and limits the growth by assumption. A lack of deposition by the precursor alone, or a window's upper end, is therefore no sign that it's stable. In the other limit, if its carbon can also become graphite with no barrier, which may be too easy, the precursor alone still stops up to 650 °C in rev-vdW-DF2. Other residues, or fragments that don't reach bare C, can still shut the face, so that is no sign of stability either. At 225 °C in optB88-vdW the cycles don't settle, but swing, and their mean is given. Such swings need the model's uniform layer, and may not be real. Near or below the simulated amounts of O*, DFT's layers rebuild the face or react, so their saturation is unsure, and a real face may go on reacting.", "r²SCAN+rVV10": 448.0, "optB88-vdW": 498.0}, {"member": "[Cu(Me-amd)]2", "note": "The cycles already deposit from 373 K in rev-vdW-DF2 (solid Cu2O), 398 K in r²SCAN+rVV10 (solid Cu3N) and 448 K in optB88-vdW (solid Cu3N), and only the favouring of that solid keeps this from counting. How much of it would form wasn't calculated. The model keeps such atoms on top, for another dose to remove, so a real film may be less pure, or that solid. As the precursor lands, a ligand already lets go of much of its hold on the metal, so its binding includes that, and its first barriers aren't those of the whole molecule. Whether a search finds such a form is partly chance, and can make similar precursors' binding differ by over 2 eV. The precursor's carbon has no sink in the model's main runs, so any that stays shuts the face, and limits the growth by assumption. A lack of deposition by the precursor alone, or a window's upper end, is therefore no sign that it's stable. Only bare C atoms and chains become graphite, so any other fragments can jam the face, and delay that by over 100 K. Near or below the simulated amounts of N* and O*, DFT's layers rebuild the face or react, so their saturation is unsure, and a real face may go on reacting.", "rev-vdW-DF2": 398.0, "r²SCAN+rVV10": 498.0, "optB88-vdW": 473.0, "RPBE": 698.0}, {"member": "[Cu(iPr-amd)]2", "note": "None up to 923 K in RPBE. With shared crowding, none. The cycles already deposit from 473 K in optB88-vdW (solid Cu3N), and only the favouring of that solid keeps this from counting. How much of it would form wasn't calculated. The model keeps such atoms on top, for another dose to remove, so a real film may be less pure, or that solid. As the precursor lands, a ligand already lets go of much of its hold on the metal, so its binding includes that, and its first barriers aren't those of the whole molecule. Whether a search finds such a form is partly chance, and can make similar precursors' binding differ by over 2 eV. The precursor's carbon has no sink in the model's main runs, so any that stays shuts the face, and limits the growth by assumption. A lack of deposition by the precursor alone, or a window's upper end, is therefore no sign that it's stable. In the other limit, if its carbon can also become graphite with no barrier, which may be too easy, the precursor alone first goes on depositing at 50 °C in rev-vdW-DF2. Only bare C atoms and chains become graphite, so any other fragments can jam the face, and delay that by over 100 K. Near or below the simulated amounts of N* and O*, DFT's layers rebuild the face or react, so their saturation is unsure, and a real face may go on reacting.", "rev-vdW-DF2": 448.0, "r²SCAN+rVV10": 423.0, "optB88-vdW": 523.0}, {"member": "[CuCl]3", "note": "None up to 923 K in RPBE. At 275 °C rev-vdW-DF2 favours solid CuO after O2, by 0.27 eV an atom. The model keeps such atoms on top, for another dose to remove, so a real film may be less pure, or that solid. For this halide the functionals may err downhill. rev-vdW-DF2's enthalpy of 1/4 [CuCl]4(g) → Cu(s) + 1/2 Cl2(g) at 25 °C is 0.72 eV, 28% under ωB97M-V's 1.00 (which uses the metal's measured sublimation), and optB88-vdW's is near it. So their growth, above all by the precursor alone, may be false or begin too cold. In rev-vdW-DF2 CuCl's dose is over 10,000 times its vapour pressure at 50 °C, so it would probably just condense there. The model doesn't let it, so any growth there may be false. Near or below the simulated amounts of O*, DFT's layers rebuild the face or react, so their saturation is unsure, and a real face may go on reacting.", "rev-vdW-DF2": 398.0, "r²SCAN+rVV10": 423.0, "optB88-vdW": 473.0}, {"member": "[CuI]3", "note": "The cycles already deposit from 398 K in rev-vdW-DF2 (solid Cu2O) and 473 K in optB88-vdW (solid Cu2O), and only the favouring of that solid keeps this from counting. How much of it would form wasn't calculated. At 275 °C rev-vdW-DF2 favours solid CuO after O2, by 0.35 eV an atom. The model keeps such atoms on top, for another dose to remove, so a real film may be less pure, or that solid. For this halide the functionals may err downhill. rev-vdW-DF2's enthalpy of 1/4 [CuI]4(g) → Cu(s) + 1/2 I2(g) at 25 °C is 0.16 eV, 62% under ωB97M-V's 0.42 (which uses the metal's measured sublimation), and optB88-vdW's is near it. So their growth, above all by the precursor alone, may be false or begin too cold. The model doesn't let it, so any growth there may be false. Near or below the simulated amounts of O*, DFT's layers rebuild the face or react, so their saturation is unsure, and a real face may go on reacting.", "rev-vdW-DF2": 423.0, "r²SCAN+rVV10": 473.0, "optB88-vdW": 498.0, "RPBE": 548.0}]}, {"quantity": "the lowest temperature at which the precursor by itself goes on depositing its metal, or a carbide, nitride, oxide or phosphide of it, in K", "methods_and_checks": ["Our own mean-field simulations of thermal ALD on one face of the film, every 25 °C from 50 to 650 °C, with rate constants from plane-wave DFT: rev-vdW-DF2's structures and vibrations, and each functional's single points. Doses are 10 Pa of the precursor for 2 s and 100 Pa of each co-reactant for 10 s. optB88-vdW is close kin to rev-vdW-DF2, and RPBE has no dispersion, which can give a molecule a false barrier to landing. The model has only the film's own surface and buries free carbon only where a quantity says so, so it can miss the decomposition that ends a real window. It assumes that by-products never return, so that an uphill cycle can run, that a dose of Si or B limits itself, and that just one layer of a compound film can react in a cycle, and mixes freely. It also assumes that H and a co-reactant's own species don't crowd the precursor's, though in DFT's layers they do. Many windows rest on that, so a note gives rev-vdW-DF2's value with shared crowding where it differs. Each cycle has its own list of steps, whose choice can change a carbon-bearing precursor's growth hundreds of times, and decide whether there is any. A full layer can jam, since a step's products need their whole size in it, which can give a false lack of growth. Growth counts as the film's where it's near its composition, the precursor doesn't go on depositing with its residues, and no one foreign solid stays favoured, with over one atom a nm² of its foreign elements on the face, through all the doses (in unlimited growth, the precursor's) of the last cycle, or of most of the last ones where they swing. One usually is after some dose, so a real film may be impure. Growth doesn't count as self-limited where a longer dose of the precursor, or of a co-reactant with Al or Zn, was found to raise the deposit steeply, to several layers. All four functionals put every checked deposition from a halide, a carbonyl or RuO4 too far uphill, by about half of its enthalpy's mean size, so a lack of growth, or etching, may be false even where they agree. This model missed our pass mark against published processes (70% of each outcome right, and temperatures within 50 K, better than guessing their median and 75% in order). So did an earlier version, whose cases guided its changes. It ran at its own doses, on flat faces, and is fitted to no case, but wasn't built blind to any. Growth counted, self-limited or not, at any temperature that the paper tried, unless one foreign solid stayed favoured. The figures are rev-vdW-DF2's. Its new cases are too few for a pass. Of 6 processes that grew the metal, it grew it in 3, but all of those are just old cases with one more dose. In 6 that grew an oxide or a nitride, it grew no metal, but nothing else either. For 7 precursors, its temperatures of decomposition were a mean 219 K from the published ones (42% of the absolute temperature; +162 K with its sign), or 120 K (23%; +40 K) if their carbon can become graphite, against 85 K for guessing their median. Many of the published ones are only upper bounds, and one is disputed. On the old cases, which are no test of the changes, it grew the metal in 19 of the 24 that did (RPBE in 4, and rev-vdW-DF2 in 2 if every adsorbate crowds every other), and wrongly in 3 of the 11 that didn't. It was off by 78 K (16%; +58 K) in 18 lowest reported temperatures of growth, against 47 K for guessing, and by 267 K (50%; +255 K) in 8 of decomposition, or 126 K (24%; +37 K) with graphite, against 86 K. Temperatures outside 50 to 650 °C count as those ends, and without graphite 9 of the 15 precursors didn't decompose below 650 °C. Most of the processes that grew the metal burn the ligands of Ru, Rh or Ir, and none confirms the model's growth from a chloride, or of a silicide or an aluminide. The model also missed our pass mark on published processes for Co, Cu, Ni, Pt, W and four nitrides, with no silicide or aluminide among them. They were listed beforehand, but the model was then changed after runs on closely related cycles, and a few weren't calculated. In rev-vdW-DF2 it grew the metal in 13 of 15 that did (7 if every adsorbate crowds every other, and 4 in RPBE), though two of those were only a Cu precursor's own decomposition. The count stayed at 13 until more of nitrogen's steps were added, which made it 14, but that came after these results had been seen, so the gain is no test. It grew the metal in just 2 of 12 more that had been set aside as poorer tests. It grew a conducting nitride in 2 of 10 that did, and only from 450 °C. Of 28 that gave an oxide, another nitride or nothing, it wrongly grew the conductor in 11 (4 with that crowding), and nothing in 14. With O₂ or O₃ as the only co-reactant, all 12 processes of Co, Cu, Ni and W really gave oxides, but it gave the metal in 7. It was off by a mean 122 K (23% of the absolute temperature; +89 K with its sign) in 11 lowest reported temperatures of growth, most of all on the nitrides, against 79 K for guessing their median. In 11 temperatures of decomposition, many only bounds and none on Cu or Ni, it was off by 264 K (51%; +264 K), or 135 K (26%; +84 K) with graphite, against 66 K. Those figures count as 650 °C the 2 that didn't grow below that, and the 7 that didn't decompose (1 with graphite)."], "members": [{"member": "Cu(P(CH3)3)(acac)", "note": "No temperature can be given in RPBE. Perhaps lower in rev-vdW-DF2, r²SCAN+rVV10 and optB88-vdW. The precursor's carbon has no sink in the model's main runs, so any that stays shuts the face, and limits the growth by assumption. A lack of deposition by the precursor alone, or a window's upper end, is therefore no sign that it's stable. In the other limit, if its carbon can also become graphite with no barrier, which may be too easy, the precursor alone first goes on depositing at 50 °C in rev-vdW-DF2. Only bare C atoms and chains become graphite, so any other fragments can jam the face, and delay that by over 100 K. Near or below the simulated amounts of O*, DFT's layers rebuild the face or react, so their saturation is unsure, and a real face may go on reacting.", "rev-vdW-DF2": 323.0, "r²SCAN+rVV10": 323.0, "optB88-vdW": 323.0}, {"member": "Cu(P(CH3)3)Cp", "note": "No temperature can be given in rev-vdW-DF2, r²SCAN+rVV10, optB88-vdW and RPBE. As the precursor lands, a ligand already lets go of much of its hold on the metal, so its binding includes that, and its first barriers aren't those of the whole molecule. Whether a search finds such a form is partly chance, and can make similar precursors' binding differ by over 2 eV. The precursor's carbon has no sink in the model's main runs, so any that stays shuts the face, and limits the growth by assumption. A lack of deposition by the precursor alone, or a window's upper end, is therefore no sign that it's stable. In the other limit, if its carbon can also become graphite with no barrier, which may be too easy, the precursor alone first goes on depositing at 400 °C in rev-vdW-DF2. Only bare C atoms and chains become graphite, so any other fragments can jam the face, and delay that by over 100 K."}, {"member": "Cu(acac)2", "note": "No temperature can be given in RPBE. With shared crowding, none. At 300 to 325 °C in rev-vdW-DF2; 300 to 350 °C in r²SCAN+rVV10; 325 to 350 °C in optB88-vdW the deposit rises in step with the precursor's dose, though the precursor alone deposits almost nothing. That run has only the shared steps, and may crowd the precursor's own O, N or Si differently, so either result may be false. As the precursor lands, a ligand already lets go of much of its hold on the metal, so its binding includes that, and its first barriers aren't those of the whole molecule. Whether a search finds such a form is partly chance, and can make similar precursors' binding differ by over 2 eV. The precursor's carbon has no sink in the model's main runs, so any that stays shuts the face, and limits the growth by assumption. A lack of deposition by the precursor alone, or a window's upper end, is therefore no sign that it's stable. In the other limit, if its carbon can also become graphite with no barrier, which may be too easy, the precursor alone first goes on depositing at 450 °C in rev-vdW-DF2. Only bare C atoms and chains become graphite, so any other fragments can jam the face, and delay that by over 100 K. Near or below the simulated amounts of O*, DFT's layers rebuild the face or react, so their saturation is unsure, and a real face may go on reacting.", "rev-vdW-DF2": 923.0, "r²SCAN+rVV10": 923.0, "optB88-vdW": 923.0}, {"member": "Cu(dmap)2", "note": "No temperature can be given in RPBE. Perhaps lower in rev-vdW-DF2, r²SCAN+rVV10 and optB88-vdW. As the precursor lands, a ligand already lets go of much of its hold on the metal, so its binding includes that, and its first barriers aren't those of the whole molecule. Whether a search finds such a form is partly chance, and can make similar precursors' binding differ by over 2 eV. The precursor's carbon has no sink in the model's main runs, so any that stays shuts the face, and limits the growth by assumption. A lack of deposition by the precursor alone, or a window's upper end, is therefore no sign that it's stable. In the other limit, if its carbon can also become graphite with no barrier, which may be too easy, the precursor alone first goes on depositing at 50 °C in rev-vdW-DF2. Only bare C atoms and chains become graphite, so any other fragments can jam the face, and delay that by over 100 K. Near or below the simulated amounts of O*, DFT's layers rebuild the face or react, so their saturation is unsure, and a real face may go on reacting.", "rev-vdW-DF2": 323.0, "r²SCAN+rVV10": 323.0, "optB88-vdW": 323.0}, {"member": "Cu(hfac)(cod)", "note": "No temperature can be given in RPBE. Perhaps lower in rev-vdW-DF2, r²SCAN+rVV10 and optB88-vdW. As the precursor lands, a ligand already lets go of much of its hold on the metal, so its binding includes that, and its first barriers aren't those of the whole molecule. Whether a search finds such a form is partly chance, and can make similar precursors' binding differ by over 2 eV. The precursor's carbon has no sink in the model's main runs, so any that stays shuts the face, and limits the growth by assumption. A lack of deposition by the precursor alone, or a window's upper end, is therefore no sign that it's stable. In the other limit, if its carbon can also become graphite with no barrier, which may be too easy, the precursor alone first goes on depositing at 50 °C in rev-vdW-DF2. Only bare C atoms and chains become graphite, so any other fragments can jam the face, and delay that by over 100 K. Near or below the simulated amounts of O*, DFT's layers rebuild the face or react, so their saturation is unsure, and a real face may go on reacting.", "rev-vdW-DF2": 323.0, "r²SCAN+rVV10": 323.0, "optB88-vdW": 323.0}, {"member": "Cu(hfac)(vtms)", "note": "No temperature can be given in rev-vdW-DF2, r²SCAN+rVV10, optB88-vdW and RPBE. The precursor's carbon has no sink in the model's main runs, so any that stays shuts the face, and limits the growth by assumption. A lack of deposition by the precursor alone, or a window's upper end, is therefore no sign that it's stable. In the other limit, if its carbon can also become graphite with no barrier, which may be too easy, the precursor alone still stops up to 650 °C in rev-vdW-DF2. Other residues, or fragments that don't reach bare C, can still shut the face, so that is no sign of stability either. Near or below the simulated amounts of O*, DFT's layers rebuild the face or react, so their saturation is unsure, and a real face may go on reacting."}, {"member": "Cu(hfac)2", "note": "No temperature can be given in rev-vdW-DF2, r²SCAN+rVV10, optB88-vdW and RPBE. As the precursor lands, a ligand already lets go of much of its hold on the metal, so its binding includes that, and its first barriers aren't those of the whole molecule. Whether a search finds such a form is partly chance, and can make similar precursors' binding differ by over 2 eV. The precursor's carbon has no sink in the model's main runs, so any that stays shuts the face, and limits the growth by assumption. A lack of deposition by the precursor alone, or a window's upper end, is therefore no sign that it's stable. In the other limit, if its carbon can also become graphite with no barrier, which may be too easy, the precursor alone still stops up to 650 °C in rev-vdW-DF2. Other residues, or fragments that don't reach bare C, can still shut the face, so that is no sign of stability either. Near or below the simulated amounts of O*, DFT's layers rebuild the face or react, so their saturation is unsure, and a real face may go on reacting."}, {"member": "[Cu(Me-amd)]2", "note": "As the precursor lands, a ligand already lets go of much of its hold on the metal, so its binding includes that, and its first barriers aren't those of the whole molecule. Whether a search finds such a form is partly chance, and can make similar precursors' binding differ by over 2 eV. The precursor's carbon has no sink in the model's main runs, so any that stays shuts the face, and limits the growth by assumption. A lack of deposition by the precursor alone, or a window's upper end, is therefore no sign that it's stable. Only bare C atoms and chains become graphite, so any other fragments can jam the face, and delay that by over 100 K. Near or below the simulated amounts of N*, DFT's layers rebuild the face or react, so their saturation is unsure, and a real face may go on reacting.", "rev-vdW-DF2": 398.0, "r²SCAN+rVV10": 348.0, "optB88-vdW": 398.0, "RPBE": 698.0}, {"member": "[Cu(iPr-amd)]2", "note": "No temperature can be given in RPBE. Perhaps lower in rev-vdW-DF2, r²SCAN+rVV10 and optB88-vdW. As the precursor lands, a ligand already lets go of much of its hold on the metal, so its binding includes that, and its first barriers aren't those of the whole molecule. Whether a search finds such a form is partly chance, and can make similar precursors' binding differ by over 2 eV. The precursor's carbon has no sink in the model's main runs, so any that stays shuts the face, and limits the growth by assumption. A lack of deposition by the precursor alone, or a window's upper end, is therefore no sign that it's stable. In the other limit, if its carbon can also become graphite with no barrier, which may be too easy, the precursor alone first goes on depositing at 50 °C in rev-vdW-DF2. Only bare C atoms and chains become graphite, so any other fragments can jam the face, and delay that by over 100 K. Near or below the simulated amounts of N*, DFT's layers rebuild the face or react, so their saturation is unsure, and a real face may go on reacting.", "rev-vdW-DF2": 323.0, "r²SCAN+rVV10": 323.0, "optB88-vdW": 323.0}, {"member": "[CuCl]3", "note": "None up to 923 K in RPBE. For this halide the functionals may err downhill. rev-vdW-DF2's enthalpy of 1/4 [CuCl]4(g) → Cu(s) + 1/2 Cl2(g) at 25 °C is 0.72 eV, 28% under ωB97M-V's 1.00 (which uses the metal's measured sublimation), and optB88-vdW's is near it. So their growth, above all by the precursor alone, may be false or begin too cold. In rev-vdW-DF2 CuCl's dose is over 10,000 times its vapour pressure at 50 °C, so it would probably just condense there. The model doesn't let it, so any growth there may be false.", "rev-vdW-DF2": 773.0, "r²SCAN+rVV10": 798.0, "optB88-vdW": 798.0}, {"member": "[CuI]3", "note": "For this halide the functionals may err downhill. rev-vdW-DF2's enthalpy of 1/4 [CuI]4(g) → Cu(s) + 1/2 I2(g) at 25 °C is 0.16 eV, 62% under ωB97M-V's 0.42 (which uses the metal's measured sublimation), and optB88-vdW's is near it. So their growth, above all by the precursor alone, may be false or begin too cold. The model doesn't let it, so any growth there may be false.", "r²SCAN+rVV10": 673.0, "RPBE": 548.0}]}, {"quantity": "the lowest temperature at which one dose of the precursor by itself leaves a C atom a nm² in broken ligands, in K", "methods_and_checks": ["Our own mean-field simulations of thermal ALD on one face of the film, every 25 °C from 50 to 650 °C, with rate constants from plane-wave DFT: rev-vdW-DF2's structures and vibrations, and each functional's single points. Doses are 10 Pa of the precursor for 2 s and 100 Pa of each co-reactant for 10 s. optB88-vdW is close kin to rev-vdW-DF2, and RPBE has no dispersion, which can give a molecule a false barrier to landing. The model has only the film's own surface and buries free carbon only where a quantity says so, so it can miss the decomposition that ends a real window. It assumes that by-products never return, so that an uphill cycle can run, that a dose of Si or B limits itself, and that just one layer of a compound film can react in a cycle, and mixes freely. It also assumes that H and a co-reactant's own species don't crowd the precursor's, though in DFT's layers they do. Many windows rest on that, so a note gives rev-vdW-DF2's value with shared crowding where it differs. Each cycle has its own list of steps, whose choice can change a carbon-bearing precursor's growth hundreds of times, and decide whether there is any. A full layer can jam, since a step's products need their whole size in it, which can give a false lack of growth. Growth counts as the film's where it's near its composition, the precursor doesn't go on depositing with its residues, and no one foreign solid stays favoured, with over one atom a nm² of its foreign elements on the face, through all the doses (in unlimited growth, the precursor's) of the last cycle, or of most of the last ones where they swing. One usually is after some dose, so a real film may be impure. Growth doesn't count as self-limited where a longer dose of the precursor, or of a co-reactant with Al or Zn, was found to raise the deposit steeply, to several layers. All four functionals put every checked deposition from a halide, a carbonyl or RuO4 too far uphill, by about half of its enthalpy's mean size, so a lack of growth, or etching, may be false even where they agree. This model missed our pass mark against published processes (70% of each outcome right, and temperatures within 50 K, better than guessing their median and 75% in order). So did an earlier version, whose cases guided its changes. It ran at its own doses, on flat faces, and is fitted to no case, but wasn't built blind to any. Growth counted, self-limited or not, at any temperature that the paper tried, unless one foreign solid stayed favoured. The figures are rev-vdW-DF2's. Its new cases are too few for a pass. Of 6 processes that grew the metal, it grew it in 3, but all of those are just old cases with one more dose. In 6 that grew an oxide or a nitride, it grew no metal, but nothing else either. For 7 precursors, its temperatures of decomposition were a mean 219 K from the published ones (42% of the absolute temperature; +162 K with its sign), or 120 K (23%; +40 K) if their carbon can become graphite, against 85 K for guessing their median. Many of the published ones are only upper bounds, and one is disputed. On the old cases, which are no test of the changes, it grew the metal in 19 of the 24 that did (RPBE in 4, and rev-vdW-DF2 in 2 if every adsorbate crowds every other), and wrongly in 3 of the 11 that didn't. It was off by 78 K (16%; +58 K) in 18 lowest reported temperatures of growth, against 47 K for guessing, and by 267 K (50%; +255 K) in 8 of decomposition, or 126 K (24%; +37 K) with graphite, against 86 K. Temperatures outside 50 to 650 °C count as those ends, and without graphite 9 of the 15 precursors didn't decompose below 650 °C. Most of the processes that grew the metal burn the ligands of Ru, Rh or Ir, and none confirms the model's growth from a chloride, or of a silicide or an aluminide. The model also missed our pass mark on published processes for Co, Cu, Ni, Pt, W and four nitrides, with no silicide or aluminide among them. They were listed beforehand, but the model was then changed after runs on closely related cycles, and a few weren't calculated. In rev-vdW-DF2 it grew the metal in 13 of 15 that did (7 if every adsorbate crowds every other, and 4 in RPBE), though two of those were only a Cu precursor's own decomposition. The count stayed at 13 until more of nitrogen's steps were added, which made it 14, but that came after these results had been seen, so the gain is no test. It grew the metal in just 2 of 12 more that had been set aside as poorer tests. It grew a conducting nitride in 2 of 10 that did, and only from 450 °C. Of 28 that gave an oxide, another nitride or nothing, it wrongly grew the conductor in 11 (4 with that crowding), and nothing in 14. With O₂ or O₃ as the only co-reactant, all 12 processes of Co, Cu, Ni and W really gave oxides, but it gave the metal in 7. It was off by a mean 122 K (23% of the absolute temperature; +89 K with its sign) in 11 lowest reported temperatures of growth, most of all on the nitrides, against 79 K for guessing their median. In 11 temperatures of decomposition, many only bounds and none on Cu or Ni, it was off by 264 K (51%; +264 K), or 135 K (26%; +84 K) with graphite, against 66 K. Those figures count as 650 °C the 2 that didn't grow below that, and the 7 that didn't decompose (1 with graphite)."], "members": [{"member": "Cu(P(CH3)3)(acac)", "note": "None up to 923 K in RPBE. Perhaps lower in r²SCAN+rVV10. The precursor's carbon has no sink in the model's main runs, so any that stays shuts the face, and limits the growth by assumption. A lack of deposition by the precursor alone, or a window's upper end, is therefore no sign that it's stable. In the other limit, if its carbon can also become graphite with no barrier, which may be too easy, the precursor alone first goes on depositing at 50 °C in rev-vdW-DF2. Only bare C atoms and chains become graphite, so any other fragments can jam the face, and delay that by over 100 K. Near or below the simulated amounts of O*, DFT's layers rebuild the face or react, so their saturation is unsure, and a real face may go on reacting.", "rev-vdW-DF2": 398.0, "r²SCAN+rVV10": 323.0, "optB88-vdW": 448.0}, {"member": "Cu(P(CH3)3)Cp", "note": "None up to 923 K in RPBE. With shared crowding, 623 K. As the precursor lands, a ligand already lets go of much of its hold on the metal, so its binding includes that, and its first barriers aren't those of the whole molecule. Whether a search finds such a form is partly chance, and can make similar precursors' binding differ by over 2 eV. The precursor's carbon has no sink in the model's main runs, so any that stays shuts the face, and limits the growth by assumption. A lack of deposition by the precursor alone, or a window's upper end, is therefore no sign that it's stable. In the other limit, if its carbon can also become graphite with no barrier, which may be too easy, the precursor alone first goes on depositing at 400 °C in rev-vdW-DF2. Only bare C atoms and chains become graphite, so any other fragments can jam the face, and delay that by over 100 K.", "optB88-vdW": 623.0}, {"member": "Cu(acac)2", "note": "None up to 923 K in RPBE. Perhaps lower in r²SCAN+rVV10. At 300 to 325 °C in rev-vdW-DF2; 300 to 350 °C in r²SCAN+rVV10; 325 to 350 °C in optB88-vdW the deposit rises in step with the precursor's dose, though the precursor alone deposits almost nothing. That run has only the shared steps, and may crowd the precursor's own O, N or Si differently, so either result may be false. As the precursor lands, a ligand already lets go of much of its hold on the metal, so its binding includes that, and its first barriers aren't those of the whole molecule. Whether a search finds such a form is partly chance, and can make similar precursors' binding differ by over 2 eV. The precursor's carbon has no sink in the model's main runs, so any that stays shuts the face, and limits the growth by assumption. A lack of deposition by the precursor alone, or a window's upper end, is therefore no sign that it's stable. In the other limit, if its carbon can also become graphite with no barrier, which may be too easy, the precursor alone first goes on depositing at 450 °C in rev-vdW-DF2. Only bare C atoms and chains become graphite, so any other fragments can jam the face, and delay that by over 100 K. Near or below the simulated amounts of O*, DFT's layers rebuild the face or react, so their saturation is unsure, and a real face may go on reacting.", "rev-vdW-DF2": 398.0, "r²SCAN+rVV10": 323.0, "optB88-vdW": 448.0}, {"member": "Cu(dmap)2", "note": "None up to 923 K in rev-vdW-DF2, optB88-vdW and RPBE. As the precursor lands, a ligand already lets go of much of its hold on the metal, so its binding includes that, and its first barriers aren't those of the whole molecule. Whether a search finds such a form is partly chance, and can make similar precursors' binding differ by over 2 eV. The precursor's carbon has no sink in the model's main runs, so any that stays shuts the face, and limits the growth by assumption. A lack of deposition by the precursor alone, or a window's upper end, is therefore no sign that it's stable. In the other limit, if its carbon can also become graphite with no barrier, which may be too easy, the precursor alone first goes on depositing at 50 °C in rev-vdW-DF2. Only bare C atoms and chains become graphite, so any other fragments can jam the face, and delay that by over 100 K. Near or below the simulated amounts of O*, DFT's layers rebuild the face or react, so their saturation is unsure, and a real face may go on reacting.", "r²SCAN+rVV10": 698.0}, {"member": "Cu(hfac)(cod)", "note": "None up to 923 K in RPBE. As the precursor lands, a ligand already lets go of much of its hold on the metal, so its binding includes that, and its first barriers aren't those of the whole molecule. Whether a search finds such a form is partly chance, and can make similar precursors' binding differ by over 2 eV. The precursor's carbon has no sink in the model's main runs, so any that stays shuts the face, and limits the growth by assumption. A lack of deposition by the precursor alone, or a window's upper end, is therefore no sign that it's stable. In the other limit, if its carbon can also become graphite with no barrier, which may be too easy, the precursor alone first goes on depositing at 50 °C in rev-vdW-DF2. Only bare C atoms and chains become graphite, so any other fragments can jam the face, and delay that by over 100 K. Near or below the simulated amounts of O*, DFT's layers rebuild the face or react, so their saturation is unsure, and a real face may go on reacting.", "rev-vdW-DF2": 373.0, "r²SCAN+rVV10": 348.0, "optB88-vdW": 398.0}, {"member": "Cu(hfac)(vtms)", "note": "None up to 923 K in RPBE. The precursor's carbon has no sink in the model's main runs, so any that stays shuts the face, and limits the growth by assumption. A lack of deposition by the precursor alone, or a window's upper end, is therefore no sign that it's stable. In the other limit, if its carbon can also become graphite with no barrier, which may be too easy, the precursor alone still stops up to 650 °C in rev-vdW-DF2. Other residues, or fragments that don't reach bare C, can still shut the face, so that is no sign of stability either. Near or below the simulated amounts of O*, DFT's layers rebuild the face or react, so their saturation is unsure, and a real face may go on reacting.", "rev-vdW-DF2": 373.0, "r²SCAN+rVV10": 348.0, "optB88-vdW": 398.0}, {"member": "Cu(hfac)2", "note": "None up to 923 K in RPBE. As the precursor lands, a ligand already lets go of much of its hold on the metal, so its binding includes that, and its first barriers aren't those of the whole molecule. Whether a search finds such a form is partly chance, and can make similar precursors' binding differ by over 2 eV. The precursor's carbon has no sink in the model's main runs, so any that stays shuts the face, and limits the growth by assumption. A lack of deposition by the precursor alone, or a window's upper end, is therefore no sign that it's stable. In the other limit, if its carbon can also become graphite with no barrier, which may be too easy, the precursor alone still stops up to 650 °C in rev-vdW-DF2. Other residues, or fragments that don't reach bare C, can still shut the face, so that is no sign of stability either. Near or below the simulated amounts of O*, DFT's layers rebuild the face or react, so their saturation is unsure, and a real face may go on reacting.", "rev-vdW-DF2": 373.0, "r²SCAN+rVV10": 373.0, "optB88-vdW": 398.0}, {"member": "[Cu(Me-amd)]2", "note": "None up to 923 K in RPBE. As the precursor lands, a ligand already lets go of much of its hold on the metal, so its binding includes that, and its first barriers aren't those of the whole molecule. Whether a search finds such a form is partly chance, and can make similar precursors' binding differ by over 2 eV. The precursor's carbon has no sink in the model's main runs, so any that stays shuts the face, and limits the growth by assumption. A lack of deposition by the precursor alone, or a window's upper end, is therefore no sign that it's stable. Only bare C atoms and chains become graphite, so any other fragments can jam the face, and delay that by over 100 K. Near or below the simulated amounts of N*, DFT's layers rebuild the face or react, so their saturation is unsure, and a real face may go on reacting.", "rev-vdW-DF2": 398.0, "r²SCAN+rVV10": 423.0, "optB88-vdW": 698.0}, {"member": "[Cu(iPr-amd)]2", "note": "Perhaps lower in rev-vdW-DF2 and r²SCAN+rVV10. As the precursor lands, a ligand already lets go of much of its hold on the metal, so its binding includes that, and its first barriers aren't those of the whole molecule. Whether a search finds such a form is partly chance, and can make similar precursors' binding differ by over 2 eV. The precursor's carbon has no sink in the model's main runs, so any that stays shuts the face, and limits the growth by assumption. A lack of deposition by the precursor alone, or a window's upper end, is therefore no sign that it's stable. In the other limit, if its carbon can also become graphite with no barrier, which may be too easy, the precursor alone first goes on depositing at 50 °C in rev-vdW-DF2. Only bare C atoms and chains become graphite, so any other fragments can jam the face, and delay that by over 100 K. Near or below the simulated amounts of N*, DFT's layers rebuild the face or react, so their saturation is unsure, and a real face may go on reacting.", "rev-vdW-DF2": 323.0, "r²SCAN+rVV10": 323.0, "optB88-vdW": 348.0, "RPBE": 723.0}]}, {"quantity": "the lowest temperature at which the precursor by itself goes on depositing if its carbon can also become graphite with no barrier, in K", "methods_and_checks": ["Our own mean-field simulations of thermal ALD on one face of the film, every 25 °C from 50 to 650 °C, with rate constants from plane-wave DFT: rev-vdW-DF2's structures and vibrations, and each functional's single points. Doses are 10 Pa of the precursor for 2 s and 100 Pa of each co-reactant for 10 s. optB88-vdW is close kin to rev-vdW-DF2, and RPBE has no dispersion, which can give a molecule a false barrier to landing. The model has only the film's own surface and buries free carbon only where a quantity says so, so it can miss the decomposition that ends a real window. It assumes that by-products never return, so that an uphill cycle can run, that a dose of Si or B limits itself, and that just one layer of a compound film can react in a cycle, and mixes freely. It also assumes that H and a co-reactant's own species don't crowd the precursor's, though in DFT's layers they do. Many windows rest on that, so a note gives rev-vdW-DF2's value with shared crowding where it differs. Each cycle has its own list of steps, whose choice can change a carbon-bearing precursor's growth hundreds of times, and decide whether there is any. A full layer can jam, since a step's products need their whole size in it, which can give a false lack of growth. Growth counts as the film's where it's near its composition, the precursor doesn't go on depositing with its residues, and no one foreign solid stays favoured, with over one atom a nm² of its foreign elements on the face, through all the doses (in unlimited growth, the precursor's) of the last cycle, or of most of the last ones where they swing. One usually is after some dose, so a real film may be impure. Growth doesn't count as self-limited where a longer dose of the precursor, or of a co-reactant with Al or Zn, was found to raise the deposit steeply, to several layers. All four functionals put every checked deposition from a halide, a carbonyl or RuO4 too far uphill, by about half of its enthalpy's mean size, so a lack of growth, or etching, may be false even where they agree. This model missed our pass mark against published processes (70% of each outcome right, and temperatures within 50 K, better than guessing their median and 75% in order). So did an earlier version, whose cases guided its changes. It ran at its own doses, on flat faces, and is fitted to no case, but wasn't built blind to any. Growth counted, self-limited or not, at any temperature that the paper tried, unless one foreign solid stayed favoured. The figures are rev-vdW-DF2's. Its new cases are too few for a pass. Of 6 processes that grew the metal, it grew it in 3, but all of those are just old cases with one more dose. In 6 that grew an oxide or a nitride, it grew no metal, but nothing else either. For 7 precursors, its temperatures of decomposition were a mean 219 K from the published ones (42% of the absolute temperature; +162 K with its sign), or 120 K (23%; +40 K) if their carbon can become graphite, against 85 K for guessing their median. Many of the published ones are only upper bounds, and one is disputed. On the old cases, which are no test of the changes, it grew the metal in 19 of the 24 that did (RPBE in 4, and rev-vdW-DF2 in 2 if every adsorbate crowds every other), and wrongly in 3 of the 11 that didn't. It was off by 78 K (16%; +58 K) in 18 lowest reported temperatures of growth, against 47 K for guessing, and by 267 K (50%; +255 K) in 8 of decomposition, or 126 K (24%; +37 K) with graphite, against 86 K. Temperatures outside 50 to 650 °C count as those ends, and without graphite 9 of the 15 precursors didn't decompose below 650 °C. Most of the processes that grew the metal burn the ligands of Ru, Rh or Ir, and none confirms the model's growth from a chloride, or of a silicide or an aluminide. The model also missed our pass mark on published processes for Co, Cu, Ni, Pt, W and four nitrides, with no silicide or aluminide among them. They were listed beforehand, but the model was then changed after runs on closely related cycles, and a few weren't calculated. In rev-vdW-DF2 it grew the metal in 13 of 15 that did (7 if every adsorbate crowds every other, and 4 in RPBE), though two of those were only a Cu precursor's own decomposition. The count stayed at 13 until more of nitrogen's steps were added, which made it 14, but that came after these results had been seen, so the gain is no test. It grew the metal in just 2 of 12 more that had been set aside as poorer tests. It grew a conducting nitride in 2 of 10 that did, and only from 450 °C. Of 28 that gave an oxide, another nitride or nothing, it wrongly grew the conductor in 11 (4 with that crowding), and nothing in 14. With O₂ or O₃ as the only co-reactant, all 12 processes of Co, Cu, Ni and W really gave oxides, but it gave the metal in 7. It was off by a mean 122 K (23% of the absolute temperature; +89 K with its sign) in 11 lowest reported temperatures of growth, most of all on the nitrides, against 79 K for guessing their median. In 11 temperatures of decomposition, many only bounds and none on Cu or Ni, it was off by 264 K (51%; +264 K), or 135 K (26%; +84 K) with graphite, against 66 K. Those figures count as 650 °C the 2 that didn't grow below that, and the 7 that didn't decompose (1 with graphite)."], "members": [{"member": "Cu(P(CH3)3)(acac)", "note": "No temperature can be given in RPBE. Perhaps lower in rev-vdW-DF2, r²SCAN+rVV10 and optB88-vdW. The precursor's carbon has no sink in the model's main runs, so any that stays shuts the face, and limits the growth by assumption. A lack of deposition by the precursor alone, or a window's upper end, is therefore no sign that it's stable. In the other limit, if its carbon can also become graphite with no barrier, which may be too easy, the precursor alone first goes on depositing at 50 °C in rev-vdW-DF2. Only bare C atoms and chains become graphite, so any other fragments can jam the face, and delay that by over 100 K. Near or below the simulated amounts of O*, DFT's layers rebuild the face or react, so their saturation is unsure, and a real face may go on reacting.", "rev-vdW-DF2": 323.0, "r²SCAN+rVV10": 323.0, "optB88-vdW": 323.0}, {"member": "Cu(P(CH3)3)Cp", "note": "No temperature can be given in RPBE. With shared crowding, 698 K. As the precursor lands, a ligand already lets go of much of its hold on the metal, so its binding includes that, and its first barriers aren't those of the whole molecule. Whether a search finds such a form is partly chance, and can make similar precursors' binding differ by over 2 eV. The precursor's carbon has no sink in the model's main runs, so any that stays shuts the face, and limits the growth by assumption. A lack of deposition by the precursor alone, or a window's upper end, is therefore no sign that it's stable. In the other limit, if its carbon can also become graphite with no barrier, which may be too easy, the precursor alone first goes on depositing at 400 °C in rev-vdW-DF2. Only bare C atoms and chains become graphite, so any other fragments can jam the face, and delay that by over 100 K.", "rev-vdW-DF2": 673.0, "r²SCAN+rVV10": 673.0, "optB88-vdW": 673.0}, {"member": "Cu(acac)2", "note": "No temperature can be given in RPBE. With shared crowding, 748 K. At 300 to 325 °C in rev-vdW-DF2; 300 to 350 °C in r²SCAN+rVV10; 325 to 350 °C in optB88-vdW the deposit rises in step with the precursor's dose, though the precursor alone deposits almost nothing. That run has only the shared steps, and may crowd the precursor's own O, N or Si differently, so either result may be false. As the precursor lands, a ligand already lets go of much of its hold on the metal, so its binding includes that, and its first barriers aren't those of the whole molecule. Whether a search finds such a form is partly chance, and can make similar precursors' binding differ by over 2 eV. The precursor's carbon has no sink in the model's main runs, so any that stays shuts the face, and limits the growth by assumption. A lack of deposition by the precursor alone, or a window's upper end, is therefore no sign that it's stable. In the other limit, if its carbon can also become graphite with no barrier, which may be too easy, the precursor alone first goes on depositing at 450 °C in rev-vdW-DF2. Only bare C atoms and chains become graphite, so any other fragments can jam the face, and delay that by over 100 K. Near or below the simulated amounts of O*, DFT's layers rebuild the face or react, so their saturation is unsure, and a real face may go on reacting.", "rev-vdW-DF2": 723.0, "r²SCAN+rVV10": 723.0, "optB88-vdW": 723.0}, {"member": "Cu(dmap)2", "note": "No temperature can be given in RPBE. Perhaps lower in rev-vdW-DF2, r²SCAN+rVV10 and optB88-vdW. As the precursor lands, a ligand already lets go of much of its hold on the metal, so its binding includes that, and its first barriers aren't those of the whole molecule. Whether a search finds such a form is partly chance, and can make similar precursors' binding differ by over 2 eV. The precursor's carbon has no sink in the model's main runs, so any that stays shuts the face, and limits the growth by assumption. A lack of deposition by the precursor alone, or a window's upper end, is therefore no sign that it's stable. In the other limit, if its carbon can also become graphite with no barrier, which may be too easy, the precursor alone first goes on depositing at 50 °C in rev-vdW-DF2. Only bare C atoms and chains become graphite, so any other fragments can jam the face, and delay that by over 100 K. Near or below the simulated amounts of O*, DFT's layers rebuild the face or react, so their saturation is unsure, and a real face may go on reacting.", "rev-vdW-DF2": 323.0, "r²SCAN+rVV10": 323.0, "optB88-vdW": 323.0}, {"member": "Cu(hfac)(cod)", "note": "No temperature can be given in RPBE. Perhaps lower in rev-vdW-DF2, r²SCAN+rVV10 and optB88-vdW. As the precursor lands, a ligand already lets go of much of its hold on the metal, so its binding includes that, and its first barriers aren't those of the whole molecule. Whether a search finds such a form is partly chance, and can make similar precursors' binding differ by over 2 eV. The precursor's carbon has no sink in the model's main runs, so any that stays shuts the face, and limits the growth by assumption. A lack of deposition by the precursor alone, or a window's upper end, is therefore no sign that it's stable. In the other limit, if its carbon can also become graphite with no barrier, which may be too easy, the precursor alone first goes on depositing at 50 °C in rev-vdW-DF2. Only bare C atoms and chains become graphite, so any other fragments can jam the face, and delay that by over 100 K. Near or below the simulated amounts of O*, DFT's layers rebuild the face or react, so their saturation is unsure, and a real face may go on reacting.", "rev-vdW-DF2": 323.0, "r²SCAN+rVV10": 323.0, "optB88-vdW": 323.0}, {"member": "Cu(hfac)(vtms)", "note": "No temperature can be given in rev-vdW-DF2, r²SCAN+rVV10, optB88-vdW and RPBE. The precursor's carbon has no sink in the model's main runs, so any that stays shuts the face, and limits the growth by assumption. A lack of deposition by the precursor alone, or a window's upper end, is therefore no sign that it's stable. In the other limit, if its carbon can also become graphite with no barrier, which may be too easy, the precursor alone still stops up to 650 °C in rev-vdW-DF2. Other residues, or fragments that don't reach bare C, can still shut the face, so that is no sign of stability either. Near or below the simulated amounts of O*, DFT's layers rebuild the face or react, so their saturation is unsure, and a real face may go on reacting."}, {"member": "Cu(hfac)2", "note": "No temperature can be given in rev-vdW-DF2, r²SCAN+rVV10, optB88-vdW and RPBE. As the precursor lands, a ligand already lets go of much of its hold on the metal, so its binding includes that, and its first barriers aren't those of the whole molecule. Whether a search finds such a form is partly chance, and can make similar precursors' binding differ by over 2 eV. The precursor's carbon has no sink in the model's main runs, so any that stays shuts the face, and limits the growth by assumption. A lack of deposition by the precursor alone, or a window's upper end, is therefore no sign that it's stable. In the other limit, if its carbon can also become graphite with no barrier, which may be too easy, the precursor alone still stops up to 650 °C in rev-vdW-DF2. Other residues, or fragments that don't reach bare C, can still shut the face, so that is no sign of stability either. Near or below the simulated amounts of O*, DFT's layers rebuild the face or react, so their saturation is unsure, and a real face may go on reacting."}, {"member": "[Cu(Me-amd)]2", "note": "As the precursor lands, a ligand already lets go of much of its hold on the metal, so its binding includes that, and its first barriers aren't those of the whole molecule. Whether a search finds such a form is partly chance, and can make similar precursors' binding differ by over 2 eV. The precursor's carbon has no sink in the model's main runs, so any that stays shuts the face, and limits the growth by assumption. A lack of deposition by the precursor alone, or a window's upper end, is therefore no sign that it's stable. Only bare C atoms and chains become graphite, so any other fragments can jam the face, and delay that by over 100 K. Near or below the simulated amounts of N*, DFT's layers rebuild the face or react, so their saturation is unsure, and a real face may go on reacting.", "rev-vdW-DF2": 398.0, "r²SCAN+rVV10": 348.0, "optB88-vdW": 398.0, "RPBE": 698.0}, {"member": "[Cu(iPr-amd)]2", "note": "No temperature can be given in RPBE. Perhaps lower in rev-vdW-DF2, r²SCAN+rVV10 and optB88-vdW. As the precursor lands, a ligand already lets go of much of its hold on the metal, so its binding includes that, and its first barriers aren't those of the whole molecule. Whether a search finds such a form is partly chance, and can make similar precursors' binding differ by over 2 eV. The precursor's carbon has no sink in the model's main runs, so any that stays shuts the face, and limits the growth by assumption. A lack of deposition by the precursor alone, or a window's upper end, is therefore no sign that it's stable. In the other limit, if its carbon can also become graphite with no barrier, which may be too easy, the precursor alone first goes on depositing at 50 °C in rev-vdW-DF2. Only bare C atoms and chains become graphite, so any other fragments can jam the face, and delay that by over 100 K. Near or below the simulated amounts of N*, DFT's layers rebuild the face or react, so their saturation is unsure, and a real face may go on reacting.", "rev-vdW-DF2": 323.0, "r²SCAN+rVV10": 323.0, "optB88-vdW": 323.0}], "agreement": {"all methods but RPBE": {"on_each_member's_sign": {"agree": 7, "disagree": 0}, "on_each_pair's_order": {"agree": 11, "disagree": 0, "too_close_to_tell": 10}}, "all methods": {"on_each_member's_sign": {"agree": 7, "disagree": 0}, "on_each_pair's_order": {"agree": 11, "disagree": 0, "too_close_to_tell": 10}}, "r²SCAN+rVV10 against rev-vdW-DF2": {"on_each_member's_sign": {"agree": 7, "disagree": 0}, "on_each_pair's_order": {"agree": 11, "disagree": 0, "too_close_to_tell": 10}, "mean_difference": -7.14, "mean_absolute_difference_as_percent_of_the_mean_size": 1.6, "mean_absolute_difference_in_changes_between_members_as_percent_of_their_mean_size": 7.6}, "optB88-vdW against rev-vdW-DF2": {"on_each_member's_sign": {"agree": 7, "disagree": 0}, "on_each_pair's_order": {"agree": 15, "disagree": 0, "too_close_to_tell": 6}, "mean_difference": 0.0, "mean_absolute_difference_as_percent_of_the_mean_size": 0.0, "mean_absolute_difference_in_changes_between_members_as_percent_of_their_mean_size": 0.0}}}, {"quantity": "the width of the film's window of self-limited growth up to 400 °C, in K (25 for each temperature in it)", "methods_and_checks": ["Our own mean-field simulations of thermal ALD on one face of the film, every 25 °C from 50 to 650 °C, with rate constants from plane-wave DFT: rev-vdW-DF2's structures and vibrations, and each functional's single points. Doses are 10 Pa of the precursor for 2 s and 100 Pa of each co-reactant for 10 s. optB88-vdW is close kin to rev-vdW-DF2, and RPBE has no dispersion, which can give a molecule a false barrier to landing. The model has only the film's own surface and buries free carbon only where a quantity says so, so it can miss the decomposition that ends a real window. It assumes that by-products never return, so that an uphill cycle can run, that a dose of Si or B limits itself, and that just one layer of a compound film can react in a cycle, and mixes freely. It also assumes that H and a co-reactant's own species don't crowd the precursor's, though in DFT's layers they do. Many windows rest on that, so a note gives rev-vdW-DF2's value with shared crowding where it differs. Each cycle has its own list of steps, whose choice can change a carbon-bearing precursor's growth hundreds of times, and decide whether there is any. A full layer can jam, since a step's products need their whole size in it, which can give a false lack of growth. Growth counts as the film's where it's near its composition, the precursor doesn't go on depositing with its residues, and no one foreign solid stays favoured, with over one atom a nm² of its foreign elements on the face, through all the doses (in unlimited growth, the precursor's) of the last cycle, or of most of the last ones where they swing. One usually is after some dose, so a real film may be impure. Growth doesn't count as self-limited where a longer dose of the precursor, or of a co-reactant with Al or Zn, was found to raise the deposit steeply, to several layers. All four functionals put every checked deposition from a halide, a carbonyl or RuO4 too far uphill, by about half of its enthalpy's mean size, so a lack of growth, or etching, may be false even where they agree. This model missed our pass mark against published processes (70% of each outcome right, and temperatures within 50 K, better than guessing their median and 75% in order). So did an earlier version, whose cases guided its changes. It ran at its own doses, on flat faces, and is fitted to no case, but wasn't built blind to any. Growth counted, self-limited or not, at any temperature that the paper tried, unless one foreign solid stayed favoured. The figures are rev-vdW-DF2's. Its new cases are too few for a pass. Of 6 processes that grew the metal, it grew it in 3, but all of those are just old cases with one more dose. In 6 that grew an oxide or a nitride, it grew no metal, but nothing else either. For 7 precursors, its temperatures of decomposition were a mean 219 K from the published ones (42% of the absolute temperature; +162 K with its sign), or 120 K (23%; +40 K) if their carbon can become graphite, against 85 K for guessing their median. Many of the published ones are only upper bounds, and one is disputed. On the old cases, which are no test of the changes, it grew the metal in 19 of the 24 that did (RPBE in 4, and rev-vdW-DF2 in 2 if every adsorbate crowds every other), and wrongly in 3 of the 11 that didn't. It was off by 78 K (16%; +58 K) in 18 lowest reported temperatures of growth, against 47 K for guessing, and by 267 K (50%; +255 K) in 8 of decomposition, or 126 K (24%; +37 K) with graphite, against 86 K. Temperatures outside 50 to 650 °C count as those ends, and without graphite 9 of the 15 precursors didn't decompose below 650 °C. Most of the processes that grew the metal burn the ligands of Ru, Rh or Ir, and none confirms the model's growth from a chloride, or of a silicide or an aluminide. The model also missed our pass mark on published processes for Co, Cu, Ni, Pt, W and four nitrides, with no silicide or aluminide among them. They were listed beforehand, but the model was then changed after runs on closely related cycles, and a few weren't calculated. In rev-vdW-DF2 it grew the metal in 13 of 15 that did (7 if every adsorbate crowds every other, and 4 in RPBE), though two of those were only a Cu precursor's own decomposition. The count stayed at 13 until more of nitrogen's steps were added, which made it 14, but that came after these results had been seen, so the gain is no test. It grew the metal in just 2 of 12 more that had been set aside as poorer tests. It grew a conducting nitride in 2 of 10 that did, and only from 450 °C. Of 28 that gave an oxide, another nitride or nothing, it wrongly grew the conductor in 11 (4 with that crowding), and nothing in 14. With O₂ or O₃ as the only co-reactant, all 12 processes of Co, Cu, Ni and W really gave oxides, but it gave the metal in 7. It was off by a mean 122 K (23% of the absolute temperature; +89 K with its sign) in 11 lowest reported temperatures of growth, most of all on the nitrides, against 79 K for guessing their median. In 11 temperatures of decomposition, many only bounds and none on Cu or Ni, it was off by 264 K (51%; +264 K), or 135 K (26%; +84 K) with graphite, against 66 K. Those figures count as 650 °C the 2 that didn't grow below that, and the 7 that didn't decompose (1 with graphite)."], "members": [{"member": "Cu(P(CH3)3)(acac)", "note": "The precursor's carbon has no sink in the model's main runs, so any that stays shuts the face, and limits the growth by assumption. A lack of deposition by the precursor alone, or a window's upper end, is therefore no sign that it's stable. In the other limit, if its carbon can also become graphite with no barrier, which may be too easy, the precursor alone first goes on depositing at 50 °C in rev-vdW-DF2. Only bare C atoms and chains become graphite, so any other fragments can jam the face, and delay that by over 100 K. Near or below the simulated amounts of O*, DFT's layers rebuild the face or react, so their saturation is unsure, and a real face may go on reacting.", "rev-vdW-DF2": 0.0, "r²SCAN+rVV10": 0.0, "optB88-vdW": 0.0, "RPBE": 0.0}, {"member": "Cu(P(CH3)3)Cp", "note": "With shared crowding, 50 K. At 300 °C rev-vdW-DF2 favours solid C after Cu(P(CH3)3)Cp, by 1.37 eV an atom; and CuO after O2, by 0.33 eV an atom. The model keeps such atoms on top, for another dose to remove, so a real film may be less pure, or that solid. As the precursor lands, a ligand already lets go of much of its hold on the metal, so its binding includes that, and its first barriers aren't those of the whole molecule. Whether a search finds such a form is partly chance, and can make similar precursors' binding differ by over 2 eV. The precursor's carbon has no sink in the model's main runs, so any that stays shuts the face, and limits the growth by assumption. A lack of deposition by the precursor alone, or a window's upper end, is therefore no sign that it's stable. In the other limit, if its carbon can also become graphite with no barrier, which may be too easy, the precursor alone first goes on depositing at 400 °C in rev-vdW-DF2. Only bare C atoms and chains become graphite, so any other fragments can jam the face, and delay that by over 100 K. Near or below the simulated amounts of O*, DFT's layers rebuild the face or react, so their saturation is unsure, and a real face may go on reacting.", "r²SCAN+rVV10": 275.0, "optB88-vdW": 225.0, "RPBE": 0.0}, {"member": "Cu(acac)2", "note": "With shared crowding, 25 K. At 225 °C rev-vdW-DF2 favours solid C after Cu(acac)2, by 1.21 eV an atom; and CuO after O2, by 0.36 eV an atom. The model keeps such atoms on top, for another dose to remove, so a real film may be less pure, or that solid. At 300 to 325 °C in rev-vdW-DF2; 300 to 350 °C in r²SCAN+rVV10; 325 to 350 °C in optB88-vdW the deposit rises in step with the precursor's dose, though the precursor alone deposits almost nothing. That run has only the shared steps, and may crowd the precursor's own O, N or Si differently, so either result may be false. As the precursor lands, a ligand already lets go of much of its hold on the metal, so its binding includes that, and its first barriers aren't those of the whole molecule. Whether a search finds such a form is partly chance, and can make similar precursors' binding differ by over 2 eV. The precursor's carbon has no sink in the model's main runs, so any that stays shuts the face, and limits the growth by assumption. A lack of deposition by the precursor alone, or a window's upper end, is therefore no sign that it's stable. In the other limit, if its carbon can also become graphite with no barrier, which may be too easy, the precursor alone first goes on depositing at 450 °C in rev-vdW-DF2. Only bare C atoms and chains become graphite, so any other fragments can jam the face, and delay that by over 100 K. Near or below the simulated amounts of O*, DFT's layers rebuild the face or react, so their saturation is unsure, and a real face may go on reacting.", "optB88-vdW": 225.0, "RPBE": 0.0}, {"member": "Cu(dmap)2", "note": "As the precursor lands, a ligand already lets go of much of its hold on the metal, so its binding includes that, and its first barriers aren't those of the whole molecule. Whether a search finds such a form is partly chance, and can make similar precursors' binding differ by over 2 eV. The precursor's carbon has no sink in the model's main runs, so any that stays shuts the face, and limits the growth by assumption. A lack of deposition by the precursor alone, or a window's upper end, is therefore no sign that it's stable. In the other limit, if its carbon can also become graphite with no barrier, which may be too easy, the precursor alone first goes on depositing at 50 °C in rev-vdW-DF2. Only bare C atoms and chains become graphite, so any other fragments can jam the face, and delay that by over 100 K. Near or below the simulated amounts of O*, DFT's layers rebuild the face or react, so their saturation is unsure, and a real face may go on reacting.", "rev-vdW-DF2": 0.0, "r²SCAN+rVV10": 0.0, "optB88-vdW": 0.0, "RPBE": 0.0}, {"member": "Cu(hfac)(cod)", "note": "With shared crowding, 25 K. At 375 °C rev-vdW-DF2 favours solid C after Cu(hfac)(cod), by 1.38 eV an atom; and C after O2, by 2.08 eV an atom. The model keeps such atoms on top, for another dose to remove, so a real film may be less pure, or that solid. As the precursor lands, a ligand already lets go of much of its hold on the metal, so its binding includes that, and its first barriers aren't those of the whole molecule. Whether a search finds such a form is partly chance, and can make similar precursors' binding differ by over 2 eV. The precursor's carbon has no sink in the model's main runs, so any that stays shuts the face, and limits the growth by assumption. A lack of deposition by the precursor alone, or a window's upper end, is therefore no sign that it's stable. In the other limit, if its carbon can also become graphite with no barrier, which may be too easy, the precursor alone first goes on depositing at 50 °C in rev-vdW-DF2. Only bare C atoms and chains become graphite, so any other fragments can jam the face, and delay that by over 100 K. Growth counts as self-limited at 225 and 325 to 650 °C in optB88-vdW, though it's unlimited at a lower temperature. Only thresholds tell the two apart, so it may still rise in step with the dose. At 225 °C in optB88-vdW the cycles don't settle, but swing, and their mean is given. Such swings need the model's uniform layer, and may not be real. Near or below the simulated amounts of O*, DFT's layers rebuild the face or react, so their saturation is unsure, and a real face may go on reacting.", "rev-vdW-DF2": 100.0, "optB88-vdW": 100.0, "RPBE": 0.0}, {"member": "Cu(hfac)(vtms)", "note": "With shared crowding, 25 K. At 350 °C rev-vdW-DF2 favours solid C after Cu(hfac)(vtms), by 1.47 eV an atom; and C after O2, by 2.13 eV an atom. The model keeps such atoms on top, for another dose to remove, so a real film may be less pure, or that solid. The precursor's carbon has no sink in the model's main runs, so any that stays shuts the face, and limits the growth by assumption. A lack of deposition by the precursor alone, or a window's upper end, is therefore no sign that it's stable. In the other limit, if its carbon can also become graphite with no barrier, which may be too easy, the precursor alone still stops up to 650 °C in rev-vdW-DF2. Other residues, or fragments that don't reach bare C, can still shut the face, so that is no sign of stability either. At 225 °C in optB88-vdW the cycles don't settle, but swing, and their mean is given. Such swings need the model's uniform layer, and may not be real. Near or below the simulated amounts of O*, DFT's layers rebuild the face or react, so their saturation is unsure, and a real face may go on reacting.", "RPBE": 0.0}, {"member": "Cu(hfac)2", "note": "With shared crowding, 25 K. At 400 °C rev-vdW-DF2 favours solid C after Cu(hfac)2, by 1.38 eV an atom; and C after O2, by 2.07 eV an atom. The model keeps such atoms on top, for another dose to remove, so a real film may be less pure, or that solid. As the precursor lands, a ligand already lets go of much of its hold on the metal, so its binding includes that, and its first barriers aren't those of the whole molecule. Whether a search finds such a form is partly chance, and can make similar precursors' binding differ by over 2 eV. The precursor's carbon has no sink in the model's main runs, so any that stays shuts the face, and limits the growth by assumption. A lack of deposition by the precursor alone, or a window's upper end, is therefore no sign that it's stable. In the other limit, if its carbon can also become graphite with no barrier, which may be too easy, the precursor alone still stops up to 650 °C in rev-vdW-DF2. Other residues, or fragments that don't reach bare C, can still shut the face, so that is no sign of stability either. At 225 °C in optB88-vdW the cycles don't settle, but swing, and their mean is given. Such swings need the model's uniform layer, and may not be real. Near or below the simulated amounts of O*, DFT's layers rebuild the face or react, so their saturation is unsure, and a real face may go on reacting.", "optB88-vdW": 75.0, "RPBE": 0.0}, {"member": "[Cu(Me-amd)]2", "note": "With shared crowding, 0 K. The model keeps such atoms on top, for another dose to remove, so a real film may be less pure, or that solid. As the precursor lands, a ligand already lets go of much of its hold on the metal, so its binding includes that, and its first barriers aren't those of the whole molecule. Whether a search finds such a form is partly chance, and can make similar precursors' binding differ by over 2 eV. The precursor's carbon has no sink in the model's main runs, so any that stays shuts the face, and limits the growth by assumption. A lack of deposition by the precursor alone, or a window's upper end, is therefore no sign that it's stable. Only bare C atoms and chains become graphite, so any other fragments can jam the face, and delay that by over 100 K. Near or below the simulated amounts of N* and O*, DFT's layers rebuild the face or react, so their saturation is unsure, and a real face may go on reacting.", "r²SCAN+rVV10": 0.0, "optB88-vdW": 0.0, "RPBE": 0.0}, {"member": "[Cu(iPr-amd)]2", "note": "As the precursor lands, a ligand already lets go of much of its hold on the metal, so its binding includes that, and its first barriers aren't those of the whole molecule. Whether a search finds such a form is partly chance, and can make similar precursors' binding differ by over 2 eV. The precursor's carbon has no sink in the model's main runs, so any that stays shuts the face, and limits the growth by assumption. A lack of deposition by the precursor alone, or a window's upper end, is therefore no sign that it's stable. In the other limit, if its carbon can also become graphite with no barrier, which may be too easy, the precursor alone first goes on depositing at 50 °C in rev-vdW-DF2. Only bare C atoms and chains become graphite, so any other fragments can jam the face, and delay that by over 100 K. Near or below the simulated amounts of N* and O*, DFT's layers rebuild the face or react, so their saturation is unsure, and a real face may go on reacting.", "rev-vdW-DF2": 0.0, "r²SCAN+rVV10": 0.0, "optB88-vdW": 0.0, "RPBE": 0.0}, {"member": "[CuCl]3", "note": "With shared crowding, 50 K. At 275 °C rev-vdW-DF2 favours solid CuO after O2, by 0.27 eV an atom. The model keeps such atoms on top, for another dose to remove, so a real film may be less pure, or that solid. For this halide the functionals may err downhill. rev-vdW-DF2's enthalpy of 1/4 [CuCl]4(g) → Cu(s) + 1/2 Cl2(g) at 25 °C is 0.72 eV, 28% under ωB97M-V's 1.00 (which uses the metal's measured sublimation), and optB88-vdW's is near it. So their growth, above all by the precursor alone, may be false or begin too cold. In rev-vdW-DF2 CuCl's dose is over 10,000 times its vapour pressure at 50 °C, so it would probably just condense there. The model doesn't let it, so any growth there may be false. Near or below the simulated amounts of O*, DFT's layers rebuild the face or react, so their saturation is unsure, and a real face may go on reacting.", "rev-vdW-DF2": 300.0, "r²SCAN+rVV10": 275.0, "optB88-vdW": 225.0, "RPBE": 0.0}, {"member": "[CuI]3", "note": "With shared crowding, 25 K. At 275 °C rev-vdW-DF2 favours solid CuO after O2, by 0.35 eV an atom. The model keeps such atoms on top, for another dose to remove, so a real film may be less pure, or that solid. For this halide the functionals may err downhill. rev-vdW-DF2's enthalpy of 1/4 [CuI]4(g) → Cu(s) + 1/2 I2(g) at 25 °C is 0.16 eV, 62% under ωB97M-V's 0.42 (which uses the metal's measured sublimation), and optB88-vdW's is near it. So their growth, above all by the precursor alone, may be false or begin too cold. The model doesn't let it, so any growth there may be false. Near or below the simulated amounts of O*, DFT's layers rebuild the face or react, so their saturation is unsure, and a real face may go on reacting.", "r²SCAN+rVV10": 225.0, "RPBE": 0.0}]}]}